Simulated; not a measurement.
{"formula": "CaNbSi2O7", "space_group": "C2", "property": "electronic permittivity and Born charges", "method": {"name": "HSE06 perturbation theory, with the ions held, on the structure from r²SCAN, in its magnetic order", "program": "dft", "known_error": "In our tests of HSE06 on 15 magnetic insulators, beside four in which it gave no value or didn't finish, the electronic permittivity was typically 6% from the measured one, and no crystal's mean error was much over 10%, except in two compounds of Eu, whose values were 20 and 51% too high, but no tested crystal had a moment on a 4d or 5d metal."}, "notes": ["The indices and the reflectance, at normal incidence, hold well below the gap and above the vibrations, and the polarisability is by Clausius and Mossotti's relation. A single permittivity is a mean over directions, and the single index and the reflectance follow from the mean electronic permittivity. The principal indices are listed lowest first, and the birefringence is their spread.", "Tensors have x along a and y in the plane of a and b, and a Born tensor is that of the atom at its site's listed position, with a row for each direction of the field. An element's sites are numbered in the structure's order.", "The structure's stability wasn't tested in HSE06.", "The remaining notes are on the crystal's structure and ground state.", "r²SCAN can choose the wrong magnetic order, or give one to a crystal that really has none."], "caution": "Some of these results are doubtful; see the notes after them.", "structure": {"cell": {"a": 6.786, "b": 8.62, "c": 4.635, "beta": 100.37}, "sites": [["Ca", "2a", 0, 0, 0], ["Nb", "2a", 0, 0.6116, 0], ["Si", "4c", 0.2139, 0.2865, 0.4191], ["O", "2b", 0, 0.2257, 0.5], ["O", "4c", 0.126, 0.7954, 0.2796], ["O", "4c", 0.189, 0.4469, 0.2357], ["O", "4c", 0.2271, 0.6457, 0.7896]], "relaxed_in": "r²SCAN", "starting_structure": "a calculated one from the Open Quantum Materials Database"}, "values": {"electronic_permittivity": 3.26, "refractive_index": 1.81, "principal_refractive_indices": [1.787, 1.81, 1.819], "birefringence": 0.031, "reflectance_below_the_gap": 0.082, "electronic_polarisability_Å3_per_formula_unit": 13.7, "electronic_permittivity_tensor": [[3.31, 0, 0], [0, 3.28, 0], [0, 0, 3.19]], "born_charges_e": [{"site": "Ca", "mean": 2.46, "tensor": [[2.68, 0, 0.21], [0, 2.62, 0], [0.11, 0, 2.07]]}, {"site": "Nb", "mean": 4.96, "tensor": [[5.41, 0, -0.27], [0, 4.76, 0], [-0.24, 0, 4.73]]}, {"site": "Si", "mean": 3.69, "tensor": [[3.7, -0.62, -0.1], [-0.37, 3.51, -0.45], [-0.14, -0.08, 3.87]]}, {"site": "O1", "mean": -2.0, "tensor": [[-3.08, 0, 0.47], [0, -1.39, 0], [0.52, 0, -1.52]]}, {"site": "O2", "mean": -2.06, "tensor": [[-1.66, -0.31, -0.63], [-0.33, -1.98, -0.46], [-0.68, -0.43, -2.54]]}, {"site": "O3", "mean": -2.14, "tensor": [[-1.74, 0.72, -0.27], [0.65, -2.73, 1.13], [-0.32, 1.06, -1.95]]}, {"site": "O4", "mean": -2.2, "tensor": [[-2.81, -0.48, 0.8], [-0.42, -1.78, 0.51], [0.94, 0.59, -2.02]]}]}, "ground_state": {"method": "r²SCAN", "program": "dft", "energy_above_hull_meV_per_atom": 44, "magnetic_order": "ferromagnetic", "kind_of_order_is_decided_in_this_method": false}, "notes_on_the_results": {"notes": ["Where the gap without exact exchange is narrow or closed, as it is here, HSE06's electronic permittivity can be far off.", "The remaining notes are on the crystal's structure and ground state.", "The magnetic order is undecided, since the lowest states are too close to rank with confidence.", "The gap depends on the order: in r²SCAN and on the same k-points, another state, with opposed spins and no net moment, has a gap that is 0.15 eV wider.", "Without a U, the gap in r²SCAN of a compound with moments on an open d shell can be several times too narrow."]}, "run_times": {"this_property": ["HSE06 single point (11 atoms, 75 k-points, spin-polarised): 41 s on 16 vCPUs (Intel Xeon).", "HSE06 DFPT permittivity and Born charges with their ground state (11 atoms, 75 k-points, further k-points of its own for the field's response, spin-polarised): 2.7 min on 32 vCPUs (Intel Xeon).", "Together these used 97 vCPU-minutes."]}}